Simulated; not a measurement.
{"material": "amorphous SiO₂/largely crystalline HfO₂ with an oxide layer of 50% Sm and 50% Ti", "family": "dipole layers between amorphous silica and largely crystalline hafnia", "design": {"dopant": "Ti", "codopant": "Sm", "share": 50}, "added_cations_1e14_per_cm2": {"Sm": 3.63, "Ti": 3.63}, "method": "Learned potentials made this structure. NEP89 quenched the two films, and PET-MAD relaxed them, and then, with every mass set to 25 u, melted the middle of the stack at 5000 K, held it at 3200 K for 4.5 ps, cooled it to 1400 K in 9 ps and then to 100 K, and relaxed it. r²SCAN in our DFT code at 500 eV (PAW, Γ point, dipole correction) then relaxed it for up to 12 steps, towards 0.12 eV/Å. Atoms tagged 0 stayed where the potentials put them, and those tagged 2 moved as one body. The undoped stacks' and crystalline oxides' values were calculated beforehand in our DFT code, with the same PAW files. A threshold shift is the vacuum step of a blank, which is the same stack with a layer of HfO₂, less this stack's. The learned potential is poor for open 4f shells, so it melted Y in place of Sm, and only the DFT relaxation tells the two apart. There Sm is trivalent, with its 4f electrons held in the core, so their levels are left out of the gap.", "check_against_measurements": "This method missed its check: for six elements, differences between mean shifts were 0.32 V off, where 0.25 was allowed and predicting no change gives 0.44. That supports a large change's direction, and not its size. The other quantities are unchecked. No measured shift was compared for Sm. Measured with Ti alone, in other stacks: about +0.25 V for 1 nm of its oxide (Maeng et al., Applied Physics Letters 96, 082905, 2010).", "limits": "There is no silicon channel, gate metal or fixed charge, and the layer was put at the interface by hand. The potentials have no explicit long-range electrostatics. PET-MAD's energies favour large dipoles more than r²SCAN's do, so it probably exaggerates differences between layers. The slab's free faces can set its gap. The melt's height is fixed by an assumed volume for each oxide, which the added thickness mostly repeats.", "note": "This is one small glass. Its step scatters from glass to glass by 0.6 to 1.2 V, depending on the layer, so only the mean of many is a prediction. A state's shares are as our DFT code divides it among the atoms, and another division would give other shares.", "caution": "Some of these results are doubtful; see the notes after them.", "zero_of_the_shifts": "The blank only adds HfO₂ to HfO₂, which should shift nothing, yet its vacuum step lies 0.26 ± 0.05 V from that of the stack with no layer, for an unknown cause. So the zero of these shifts is unsure by about that much, and those from the blank were mostly more negative than the measured ones. This layer's mean shift is negative from the blank and positive from the stack with no layer, so the calculation doesn't show which way it moves a threshold.", "threshold_shift_of_all_cells_V": {"mean": -0.202, "standard_error": 0.065, "cells": 126, "mean_from_the_stack_with_no_layer": 0.062}, "r2SCAN": {"vacuum_step_hafnia_less_silica_eV": -2.475, "slab_gap_eV": 2.46, "highest_filled_state_shares": {"Si": 0.03, "O": 0.95, "Hf": 0.0, "Ti": 0.0, "Sm": 0.02}, "lowest_empty_state_shares": {"Si": 0.0, "O": 0.21, "Hf": 0.05, "Ti": 0.74, "Sm": 0.0}, "threshold_shift_V": 1.209, "largest_force_left_eV_per_angstrom": 0.114, "dopants": {"Sm": {"effective_coordination_number": 5.18, "oxygen_bond_angstrom": 2.33, "share_of_its_oxygens_on_Si": 0.67, "share_of_its_oxygens_on_Hf": 0.33}, "Ti": {"effective_coordination_number": 4.58, "oxygen_bond_angstrom": 1.896, "share_of_its_oxygens_on_Si": 0.33, "share_of_its_oxygens_on_Hf": 0.5}}, "Si_O_Si_bridges": 40, "oxygens_on_one_Si": 16, "O_O_bonds": 0}, "structure_from_the_learned_potentials": {"cell_angstrom": [10.5, 10.5, 29.0], "elements": "Si O Si O O O O O O Si O O Si O O O Si O O O Si O O O Si O O O O O Si O Si Si Si Si Si Si O O O O O Si Si O O O Si O O Si O Si Si O O Si O Si O O O O Si O O O O O Si O O O O Hf O O O O Hf O O Hf O Hf Hf O O O O O Hf O Hf O Hf O Hf Hf Hf O Hf O Hf O Hf O Hf O O Hf O O Hf O Hf O O O O O O Hf Hf Hf Hf O O O O Hf O O O O O O O O O Hf O O O O O O Ti O Ti O O O Sm O Ti O O O Sm O Sm Sm O Ti", "tags": "1101011001111011100000001111101011110001110010010010100110011011100100011222211212221212111121121112121222112221121122111211122112222222111122121111111111111111111111", "positions_angstrom": [[10.232, 3.726, 15.044], [8.632, 2.766, 10.493], [9.562, 9.841, 6.44], [9.575, 9.0, 9.56], [8.583, 8.67, 5.832], [0.095, 1.152, 11.593], [1.013, 0.307, 14.011], [3.155, 3.699, 7.995], [9.185, 4.072, 5.735], [3.902, 5.337, 11.419], [2.146, 0.516, 9.886], [8.903, 0.225, 13.326], [7.946, 8.642, 9.517], [2.905, 9.26, 7.727], [5.828, 5.781, 14.489], [8.654, 5.262, 9.655], [2.844, 9.673, 9.302], [1.441, 1.63, 7.43], [7.373, 2.01, 5.914], [2.531, 6.176, 7.445], [7.741, 3.559, 6.366], [5.068, 5.57, 7.724], [2.299, 7.861, 5.504], [6.284, 1.317, 8.186], [10.478, 10.5, 12.825], [1.253, 2.884, 9.736], [4.207, 7.851, 13.852], [0.328, 3.414, 13.514], [5.427, 1.532, 10.642], [8.574, 0.166, 7.456], [5.776, 0.423, 9.534], [7.752, 3.458, 8.021], [5.496, 6.977, 13.396], [7.886, 3.834, 9.581], [8.873, 6.249, 10.913], [5.742, 2.995, 11.301], [7.122, 0.737, 6.929], [2.515, 6.272, 5.827], [0.587, 4.054, 7.45], [9.095, 8.324, 14.69], [5.929, 1.952, 18.397], [3.54, 5.608, 9.86], [2.121, 0.061, 5.526], [1.067, 1.28, 5.861], [0.283, 8.41, 10.544], [4.037, 5.784, 5.35], [10.129, 0.573, 5.527], [5.052, 6.359, 11.96], [3.575, 5.255, 8.279], [0.416, 9.106, 6.951], [8.664, 5.529, 12.338], [7.108, 8.424, 6.53], [0.148, 5.227, 15.502], [5.492, 5.781, 6.164], [1.964, 9.177, 6.401], [7.028, 9.934, 9.896], [4.451, 9.928, 9.524], [1.657, 3.068, 8.167], [7.347, 8.009, 8.09], [1.446, 1.649, 10.786], [7.825, 7.501, 10.666], [6.373, 9.893, 6.371], [2.568, 5.324, 12.381], [1.824, 8.549, 9.967], [3.422, 8.159, 15.223], [0.985, 2.749, 5.152], [1.237, 5.369, 5.279], [6.355, 3.98, 10.151], [6.233, 7.219, 5.898], [6.572, 4.59, 5.838], [0.334, 4.105, 5.849], [0.217, 9.122, 12.012], [10.398, 6.857, 10.787], [2.335, 8.159, 22.027], [0.572, 3.226, 23.842], [4.084, 7.045, 22.314], [5.83, 5.639, 21.828], [0.62, 1.569, 20.036], [3.946, 1.567, 20.006], [7.588, 0.419, 23.779], [5.745, 0.278, 19.637], [4.08, 3.23, 23.841], [0.579, 0.417, 23.785], [4.078, 1.794, 22.316], [9.168, 1.575, 18.208], [0.584, 7.043, 22.321], [7.798, 8.224, 17.722], [7.576, 3.228, 23.838], [7.659, 6.778, 20.204], [2.254, 9.25, 18.212], [7.452, 9.562, 19.401], [9.604, 4.102, 18.79], [9.327, 4.378, 23.415], [5.205, 9.78, 17.874], [5.976, 5.528, 19.73], [2.323, 0.382, 21.83], [9.24, 0.096, 19.636], [0.569, 6.504, 20.178], [7.711, 2.981, 18.767], [2.326, 4.377, 23.416], [2.336, 0.208, 19.683], [5.828, 2.91, 22.02], [0.587, 8.052, 18.676], [4.077, 5.669, 23.782], [0.574, 1.792, 22.313], [4.09, 8.478, 23.842], [5.743, 5.813, 16.506], [9.391, 6.835, 18.355], [5.829, 4.379, 23.41], [7.584, 8.478, 23.84], [5.835, 8.162, 22.019], [4.037, 8.188, 18.496], [7.58, 4.3, 20.249], [9.327, 5.638, 21.835], [2.548, 5.424, 19.747], [6.077, 0.066, 14.404], [9.337, 9.63, 23.411], [9.338, 8.16, 22.027], [1.9, 4.085, 18.389], [2.265, 1.523, 17.908], [9.595, 9.294, 18.001], [0.589, 8.475, 23.848], [7.549, 6.695, 16.378], [4.064, 2.797, 18.043], [0.459, 2.647, 18.226], [7.58, 1.794, 22.309], [5.837, 9.627, 23.411], [7.605, 1.493, 20.229], [0.528, 9.458, 20.093], [5.832, 0.386, 21.828], [7.575, 5.671, 23.788], [7.584, 7.045, 22.315], [4.081, 0.419, 23.784], [2.325, 2.906, 22.03], [9.333, 0.385, 21.824], [2.32, 5.634, 21.832], [3.58, 9.762, 15.538], [4.067, 9.521, 20.061], [4.082, 6.805, 20.15], [5.882, 7.064, 18.32], [0.578, 5.667, 23.792], [2.336, 9.628, 23.416], [4.272, 4.293, 19.613], [9.326, 2.912, 22.022], [4.151, 4.496, 16.877], [8.651, 3.75, 14.78], [7.237, 9.491, 16.251], [4.417, 1.634, 16.3], [2.166, 3.641, 13.036], [6.582, 4.526, 17.944], [5.34, 0.042, 15.97], [0.394, 2.658, 16.151], [6.618, 2.822, 12.608], [2.667, 3.424, 14.722], [2.204, 5.476, 16.197], [2.358, 2.144, 12.031], [7.774, 9.394, 14.327], [4.346, 3.785, 11.668], [4.315, 7.382, 16.425], [6.858, 7.879, 13.489], [8.529, 6.202, 14.406], [2.304, 6.736, 18.22], [8.685, 2.617, 12.598], [2.266, 1.236, 15.462], [2.007, 7.461, 15.369], [9.163, 5.675, 19.816]]}, "structure_after_r2SCAN": {"cell_angstrom": [10.5, 10.5, 29.0], "elements": "Si O Si O O O O O O Si O O Si O O O Si O O O Si O O O Si O O O O O Si O Si Si Si Si Si Si O O O O O Si Si O O O Si O O Si O Si Si O O Si O Si O O O O Si O O O O O Si O O O O Hf O O O O Hf O O Hf O Hf Hf O O O O O Hf O Hf O Hf O Hf Hf Hf O Hf O Hf O Hf O Hf O O Hf O O Hf O Hf O O O O O O Hf Hf Hf Hf O O O O Hf O O O O O O O O O Hf O O O O O O Ti O Ti O O O Sm O Ti O O O Sm O Sm Sm O Ti", "tags": "1101011001111011100000001111101011110001110010010010100110011011100100011222211212221212111121121112121222112221121122111211122112222222111122121111111111111111111111", "positions_angstrom": [[10.553, 3.87, 14.816], [8.708, 2.804, 10.414], [9.562, 9.841, 6.44], [9.619, 9.019, 9.477], [8.583, 8.67, 5.832], [0.26, 1.133, 11.493], [1.143, 0.224, 13.865], [3.155, 3.699, 7.995], [9.185, 4.072, 5.735], [4.091, 5.504, 11.335], [2.313, 0.583, 9.812], [9.044, 0.343, 13.19], [7.99, 8.666, 9.475], [2.905, 9.26, 7.727], [6.01, 5.926, 14.18], [8.687, 5.297, 9.507], [2.924, 9.687, 9.28], [1.441, 1.63, 7.43], [7.373, 2.01, 5.914], [2.531, 6.176, 7.445], [7.741, 3.559, 6.366], [5.068, 5.57, 7.724], [2.299, 7.861, 5.504], [6.284, 1.317, 8.186], [10.586, 10.495, 12.7], [1.351, 2.927, 9.768], [4.596, 8.112, 13.462], [0.617, 3.548, 13.295], [5.44, 1.556, 10.628], [8.574, 0.166, 7.456], [5.819, 0.428, 9.533], [7.752, 3.458, 8.021], [5.838, 7.133, 13.086], [7.925, 3.869, 9.54], [8.961, 6.245, 10.768], [5.775, 3.02, 11.271], [7.122, 0.737, 6.929], [2.515, 6.272, 5.827], [0.587, 4.054, 7.45], [9.398, 8.598, 14.662], [6.261, 2.121, 18.065], [3.552, 5.678, 9.832], [2.121, 0.061, 5.526], [1.067, 1.28, 5.861], [0.321, 8.42, 10.451], [4.037, 5.784, 5.35], [10.129, 0.573, 5.527], [5.355, 6.457, 11.682], [3.575, 5.255, 8.279], [0.416, 9.106, 6.951], [8.784, 5.468, 12.168], [7.108, 8.424, 6.53], [0.488, 5.389, 15.211], [5.492, 5.781, 6.164], [1.964, 9.177, 6.401], [7.087, 9.955, 9.904], [4.534, 9.888, 9.513], [1.657, 3.068, 8.167], [7.347, 8.009, 8.09], [1.62, 1.663, 10.762], [7.924, 7.511, 10.615], [6.373, 9.893, 6.371], [2.843, 5.581, 12.398], [1.879, 8.617, 9.98], [3.769, 8.38, 14.816], [0.985, 2.749, 5.152], [1.237, 5.369, 5.279], [6.406, 4.012, 10.147], [6.233, 7.219, 5.898], [6.572, 4.59, 5.838], [0.334, 4.105, 5.849], [0.167, 9.07, 11.942], [10.486, 6.848, 10.647], [2.666, 8.285, 21.648], [0.903, 3.352, 23.464], [4.415, 7.172, 21.935], [6.161, 5.765, 21.449], [0.941, 1.689, 19.704], [4.269, 1.708, 19.658], [7.919, 0.545, 23.4], [6.066, 0.431, 19.271], [4.411, 3.356, 23.462], [0.91, 0.543, 23.406], [4.409, 1.921, 21.937], [9.51, 1.712, 17.85], [0.915, 7.169, 21.942], [8.145, 8.332, 17.391], [7.907, 3.354, 23.459], [8.004, 6.94, 19.802], [2.568, 9.38, 17.842], [7.754, 9.705, 19.024], [9.976, 4.233, 18.471], [9.658, 4.504, 23.037], [5.429, 9.991, 17.549], [6.312, 5.673, 19.348], [2.654, 0.508, 21.452], [9.556, 0.234, 19.262], [0.903, 6.656, 19.804], [8.049, 3.133, 18.397], [2.657, 4.504, 23.037], [2.661, 0.326, 19.318], [6.159, 3.036, 21.642], [0.92, 8.195, 18.303], [4.408, 5.795, 23.403], [0.905, 1.918, 21.935], [4.422, 8.604, 23.463], [6.059, 5.964, 16.159], [9.75, 6.937, 17.957], [6.16, 4.505, 23.031], [7.915, 8.604, 23.461], [6.166, 8.288, 21.64], [4.35, 8.341, 18.137], [7.917, 4.447, 19.883], [9.658, 5.764, 21.456], [2.901, 5.569, 19.378], [6.413, 0.276, 14.124], [9.668, 9.757, 23.032], [9.669, 8.286, 21.648], [2.302, 4.147, 18.116], [2.58, 1.618, 17.578], [9.908, 9.426, 17.658], [0.92, 8.601, 23.469], [7.858, 6.819, 16.049], [4.352, 2.936, 17.726], [0.815, 2.769, 17.919], [7.91, 1.92, 21.931], [6.168, 9.754, 23.032], [7.946, 1.63, 19.857], [0.858, 9.588, 19.725], [6.163, 0.512, 21.449], [7.906, 5.797, 23.409], [7.915, 7.171, 21.936], [4.412, 0.545, 23.405], [2.656, 3.032, 21.652], [9.664, 0.511, 21.445], [2.652, 5.76, 21.453], [3.946, 9.957, 15.185], [4.376, 9.647, 19.724], [4.418, 6.952, 19.782], [6.186, 7.236, 17.948], [0.909, 5.793, 23.414], [2.667, 9.754, 23.037], [4.637, 4.45, 19.279], [9.657, 3.039, 21.643], [4.514, 4.652, 16.595], [8.96, 3.881, 14.703], [7.416, 9.632, 16.024], [4.743, 1.843, 15.988], [2.472, 3.779, 12.78], [6.963, 4.7, 17.587], [5.658, 0.261, 15.686], [0.747, 2.809, 15.873], [6.62, 2.879, 12.596], [3.0, 3.608, 14.435], [2.639, 5.695, 15.71], [2.561, 2.096, 12.018], [7.994, 9.526, 14.148], [4.376, 3.89, 11.599], [4.599, 7.535, 16.028], [7.219, 7.996, 13.247], [9.064, 6.427, 14.182], [2.639, 6.866, 17.849], [8.776, 2.725, 12.554], [2.545, 1.364, 15.042], [2.327, 7.737, 14.903], [9.513, 5.809, 19.435]]}, "notes_on_the_results": {"known_limit": "Where our DFT code holds a lanthanide's 4f shell in the core, it uses pslibrary's PAW files with an added f projector. That projector was set by agreement with VASP, so a repeat in VASP isn't wholly independent. "}, "run_times": ["melt and quench of 2 cells with the learned potential PET-MAD, 64 runs (166 atoms): 2,433 to 7,972 s each on 4 vCPUs (AMD EPYC, Intel Xeon).", "r²SCAN relaxation in our DFT code, 128 runs (166 atoms): 126 to 1,040 s each on 16 vCPUs (AMD EPYC, Intel Xeon).", "HSE06 single point in our DFT code, 4 runs (166 atoms): 474 to 921 s each on 16 vCPUs (AMD EPYC)."]}